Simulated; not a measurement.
{"formula": "CoO(SO4)", "space_group": "C2/c", "property": "band gap", "method": {"name": "HSE06, without phonons or spin–orbit coupling", "program": "dft", "known_error": "In our tests on 44 magnetic insulators of 3d metals, HSE06 missed the measured gap, mostly an edge of absorption, by 0.7 eV on average, and was usually too wide."}, "notes": ["Whether the gap is direct is judged in the zone of the magnetic cell, which is twice as large as the crystal's primitive cell and folds its bands.", "HSE06 can hold up moments and open a false gap in a compound that is really a metal, as many with one d electron or a mixed valence are.", "The remaining notes are on the crystal's structure and ground state.", "r²SCAN+U can choose the wrong magnetic order, or give one to a crystal that really has none."], "caution": "Some of these results are doubtful; see the notes after them.", "values": {"band_gap_eV": 0.83, "gap_type": "direct", "least_direct_gap_eV": 0.83, "sizes_of_the_largest_moments_within_atomic_spheres_μB": {"Co": 2.32}}, "structure": {"cell": {"a": 6.743, "b": 7.872, "c": 6.551, "beta": 113.26}, "sites": [["Co", "4a", 0, 0, 0], ["S", "4e", 0, 0.3285, 0.25], ["O", "4e", 0, 0.921, 0.25], ["O", "8f", 0.1042, 0.2172, 0.1339], ["O", "8f", 0.1704, 0.432, 0.4088]], "relaxed_in": "r²SCAN+U (U = 2.3 eV on Co)", "starting_structure": "a calculated one from the Alexandria database"}, "ground_state": {"method": "r²SCAN+U", "program": "dft", "energy_above_hull_meV_per_atom": 207, "band_gap_eV": 0.1, "magnetic_order": "antiferromagnetic"}, "notes_on_the_results": {"notes": ["Those differ slightly, which adds to the error of any difference between the runs, and can by itself fail a check.", "The remaining notes are on the crystal's structure and ground state.", "Against the structure on which the magnetic orders were first compared, the lowest one's relaxation strains the crystal by up to 1.1%."]}, "run_times": {"this_property": ["HSE06 single point with band energies, 3 runs (28 atoms, 24 k-points, spin-polarised): from 59 s to 89 s (both of those: bands at 6 k-points) on 16 vCPUs (AMD EPYC), summing to 3.5 min.", "PBEsol+U single point, 5 runs (28 atoms, 8 k-points, spin-polarised): 13 to 20 s each on 4 vCPUs (AMD EPYC), summing to 86 s.", "PBEsol+U search for the lowest filling of the orbitals (28 atoms, 8 k-points, spin-polarised, light settings): 2.3 min on 4 vCPUs (AMD EPYC).", "PBEsol+U single point (28 atoms, 8 k-points, spin-polarised): 13 s on 4 vCPUs (AMD EPYC).", "Together these used 72 vCPU-minutes."]}}